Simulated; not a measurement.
{"formula": "Bi6ZnO7(PO4)2", "space_group": "C2", "property": "point defect", "of": {"defect": "O vacancy", "site": ["O", "4c", 0.0327, 0.2333, 0.1595]}, "method": {"name": "DD-RSH-CAM supercell at one k-point, with the atoms held where r²SCAN left them after a search in PBEsol, and corrected for its size", "program": "VASP 6.6.1, with our DFT code for the band gap and the permittivities, and pydefect 0.10.1 for the correction", "known_error": "Seven anion vacancies' levels were 0.2 eV from measured ones on average."}, "notes": ["In our tests on nine oxides of Zn, Cd or main-group metals, DD-RSH-CAM's gap was always wider than the measured one, by 0.7 eV on average. So this gap may be too wide, and levels may lie nearer one edge or both than is given.", "The remaining notes are on the crystal's structure and ground state.", "With spin–orbit coupling a gap in r²SCAN is usually too narrow, so it needn't be nearer the real one than the gap without."], "caution": "Some of these results are doubtful; see the notes after them.", "values": {"host_band_gap_eV": 4.98, "stable_charges": [2, 0], "further_charges_may_be_stable": true, "transition_levels": [{"charges": "+2/0", "above_valence_band_eV": 3.47, "below_conduction_band_eV": 1.51}]}, "structure": {"cell": {"a": 15.232, "b": 5.456, "c": 17.123, "beta": 104.6}, "sites": [["Bi", "4c", 0.0219, 0, 0.4039], ["Bi", "4c", 0.0278, 0.543, 0.7444], ["Bi", "4c", 0.0709, 1.0072, 0.924], ["Bi", "4c", 0.0958, 0.5032, 0.0881], ["Bi", "4c", 0.1429, 0.0201, 0.244], ["Bi", "4c", 0.2083, 0.4855, 0.3904], ["Zn", "4c", 0.1893, 0.9761, 0.77], ["P", "4c", 0.1389, 0.4371, 0.5754], ["P", "4c", 0.2163, 0.4667, 0.8979], ["O", "2a", 0, 0.26, 0], ["O", "2a", 0, 0.7502, 0], ["O", "4c", 0.0229, 0.7373, 0.1612], ["O", "4c", 0.0327, 0.2333, 0.1595], ["O", "4c", 0.0516, 0.3837, 0.6044], ["O", "4c", 0.0688, 0.911, 0.7099], ["O", "4c", 0.0924, 0.7201, 0.3375], ["O", "4c", 0.0944, 0.2102, 0.3365], ["O", "4c", 0.1409, 0.2719, 0.5026], ["O", "4c", 0.1438, 0.7087, 0.5553], ["O", "4c", 0.1754, 0.6945, 0.8462], ["O", "4c", 0.176, 0.4502, 0.9706], ["O", "4c", 0.1808, 0.2386, 0.8438], ["O", "4c", 0.1795, -0.0239, 0.0835], ["O", "4c", 0.2063, 0.4034, 0.2646], ["O", "4c", 0.2222, 0.3598, 0.6449]], "relaxed_in": "r²SCAN", "starting_structure": "a calculated one from the Materials Project"}, "ground_state": {"method": "r²SCAN", "program": "our DFT code", "energy_above_hull_meV_per_atom": 0, "magnetic_order": "none"}, "notes_on_the_results": {"notes": ["Charges from +2 to 0 were calculated, in a supercell of 144 atoms whose images lie 11.2 Å apart. There, at one mean-value k-point, away from Γ, VASP relaxed eight defect structures with PBEsol, and then, with r²SCAN, the best at each charge that the defect held. A relaxation stops, often at its first step in the second functional, once it is predicted to gain under 4 meV more in the first or 8 meV in the second, and that gain is counted. One that runs out of steps may have up to 50 meV left. The size correction (after Kumagai and Oba) uses a static permittivity of 20 to 38 by axis. Of three sites it is on the one that is lowest at a charge of +2, by 0.15 and 0.65 eV in PBEsol. Its other charges were started only there, and on another site its levels may differ. Of the 16 sites that O has, only three were calculated.", "VASP then ran DD-RSH-CAM on three of the defect's structures and on the perfect cell, with the atoms held. Those are the states that were stable in r²SCAN or might become so, and the hybrid hasn't tested any other charge. The valence-band top is the perfect cell's highest level, moved by r²SCAN's step from its k-point to the true top, and the gap of 5.0 eV is DD-RSH-CAM's by our DFT code. These values leave out spin–orbit coupling, which narrows the ground state's gap by 0.39 eV. DD-RSH-CAM's share of exact exchange falls from 100% at short range to 22% at long range, which is the inverse of the crystal's electronic permittivity, and is half way between at 0.4 Å.", "As the Fermi level rises through the gap, the defect's charge goes from +2 to 0. (+2/0) lies 3.47 eV above the valence-band top and 1.51 eV below the conduction-band bottom. It takes more than one electron at once (negative U), and there the charge +1 lies 0.39 eV higher. No negative state was found to be stable in the gap.", "Counting from the valence-band top, the study from r²SCAN's energies, in HSE06's gap of 4.1 eV, has (+2/0) at 2.83 eV. That puts (+2/0) 1.23 eV below HSE06's conduction-band bottom.", "At a charge of +2, its 4 nearest Bi (at first 2.22 to 2.68 Å away) move by 0.1 to 0.4 Å outwards, and its nearest O (at first 2.65 Å away) moves about 0.25 Å inwards. At a charge of 0, its 4 nearest Bi (at first 2.22 to 2.68 Å away) move by up to 0.2 Å outwards and 0.3 Å inwards, and its nearest O (at first 2.65 Å away) moves by under 0.05 Å on average.", "No run was made at a negative charge, since the search stops where PBEsol shows no level of the defect's own for more electrons, so such a state isn't ruled out.", "The remaining notes are on the crystal's structure and ground state.", "The ground state's band edges weren't searched for again with spin–orbit coupling, so its gap with that may be too wide.", "Without spin–orbit coupling, a wide gap in r²SCAN of an oxide of Bi is typically within about 10% of the measured edge of absorption."]}, "run_times": {"this_property": ["Our DFT code, r²SCAN DFPT permittivity and Born charges with their ground state (48 atoms, 25 k-points, further k-points of its own for the field's response): 69 s on 16 vCPUs (AMD EPYC).", "Our DFT code, RPA@r²SCAN dielectric matrix at one q-point with its ground state (48 atoms, 3 k-points, 2,872 empty bands, 100 eV screening cutoff): 7.0 min on 16 vCPUs (AMD EPYC).", "Our DFT code, DD-RSH-CAM single point (48 atoms, 12 k-points): 5.2 min on 32 vCPUs (AMD EPYC).", "Our DFT code, DD-RSH-CAM's screened stand-in single point with band energies (48 atoms, 12 k-points, bands at 5 k-points): 8.7 min on 32 vCPUs (AMD EPYC).", "Our DFT code, r²SCAN single point, 2 runs (48 atoms): 20 s (25 k-points) and 49 s (80 k-points) on 16 vCPUs (AMD EPYC).", "Our DFT code, HSE06 single point with band energies (48 atoms, 12 k-points, bands at 5 k-points): 7.1 min on 32 vCPUs (AMD EPYC).", "Our DFT code, r²SCAN single point with band energies (48 atoms, 36 k-points, bands at 4 k-points): 28 s on 16 vCPUs (AMD EPYC).", "Our DFT code, r²SCAN DFPT Γ-point phonons, permittivity and Born charges with their ground state (48 atoms, 25 k-points, further k-points of its own for the field's response): 9.5 min on 16 vCPUs (AMD EPYC).", "pydefect, finite-size charge corrections, 10 runs: 2 to 3 s each on 4 vCPUs, summing to 26 s.", "Its runs, timed or not, include those on the perfect crystal, and the semilocal search for the defect's structures."]}}